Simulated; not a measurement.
{"formula": "Ba2Nb15O32", "space_group": "R-3", "property": "vacancy", "of": {"defect": "O vacancy", "site": ["O", "6c", 0, 0, 0.238], "charge": 0}, "method": {"name": "r²SCAN supercell, relaxed in a fixed cell", "program": "dft", "known_error": "In 25 pure metals the vacancy's energy was 0.3 eV from the measured one on average and up to 1.1 eV off, and O's in twelve oxides 0.8 eV and up to 1.9; no alloy or metallic compound was checked, and of magnetic compounds only two oxides, whose O vacancies were 0.3 and 0.9 eV too high."}, "notes": ["It is in a ferromagnetic supercell of 147 atoms that repeats every 12.7 Å.", "In the compound the chemical potential of O is at most its element's, and wherever it is lower, the vacancy costs less by as much.", "An element's sites are numbered in the order in which the structure lists them.", "The remaining notes are on the crystal's structure and ground state.", "Without a U, r²SCAN can turn an insulating oxide or halide with moments into a metal.", "r²SCAN can give a metal moments that are too large, or that the real one lacks, and can choose the wrong order."], "values": {"formation_energy_with_its_atom_put_in_its_element_eV": 5.07, "the_same_with_no_atom_moved_eV": 5.63, "element_as": "O₂ molecules", "change_of_net_moment_muB": 1.2}, "structure": {"cell": {"a": 7.804, "c": 35.6}, "sites": [["Ba", "6c", 0, 0, 0.3617], ["Nb", "3a", 0, 0, 0], ["Nb", "6c", 0, 0, 0.1393], ["Nb", "18f", 0.0233, 0.2167, 0.533], ["Nb", "18f", 0.0685, 0.4786, 0.4003], ["O", "6c", 0, 0, 0.238], ["O", "18f", 0.014, 0.2175, 0.0321], ["O", "18f", 0.031, 0.2328, 0.4316], ["O", "18f", 0.0577, 0.2344, 0.2934], ["O", "18f", 0.0622, 0.2353, 0.8959], ["O", "18f", 0.0705, 0.2396, 0.1668]], "relaxed_in": "r²SCAN", "starting_structure": "a calculated one from the Materials Project"}, "ground_state": {"method": "r²SCAN", "program": "dft", "energy_above_hull_meV_per_atom": 0, "magnetic_order": "ferromagnetic"}, "notes_on_the_results": {"notes": ["Of the sites that DFT relaxed, the cheapest is O1.", "Relaxing moves the nearest atoms: 3 Nb by 0.25 Å outwards on average.", "A learned potential (PET-OMat) gave DFT its first guesses, and found no other low minimum by pushing the atoms around this vacancy. Also relaxed: O1 from the undistorted crystal, 0.40 eV higher (its largest move is O's 0.12 Å); O4 from its first guess, 0.64 eV higher (its largest move is O's 0.52 Å); O4 from the undistorted crystal, 0.73 eV higher (its largest move is O's 0.21 Å). That comparison is only on the relaxation's coarser k-points. Further sites were relaxed only with that potential, which puts O2, O5, O6 and O3 higher, though it can misrank them.", "The remaining notes are on the crystal's structure and ground state.", "The ground state's Fermi level lies less than 0.1 eV above a gap of about 1.1 eV, with 1 electron between them for every 49 atoms."]}, "run_times": {"this_property": ["Choice of a supercell: 1 s on 16 vCPUs (AMD EPYC).", "The learned potential PET-OMat, relaxations of a supercell with a vacancy (146 atoms, 6 defect positions): 1.8 min on 16 vCPUs (AMD EPYC).", "r²SCAN relaxation in a fixed cell, 7 runs (8 k-points, spin-polarised): from 9.6 min (146 atoms, 10 steps) to 15 min (147 atoms, 11 steps) on 16 vCPUs (AMD EPYC), summing to 83 min.", "r²SCAN single point, 6 runs (spin-polarised): from 45 s (49 atoms, 24 k-points) to 5.7 min (49 atoms, 300 k-points) on 16 vCPUs (AMD EPYC), summing to 23 min.", "r²SCAN single point (146 atoms, 100 k-points, spin-polarised): 42 min on 32 vCPUs (Intel Xeon).", "Together these used 51 vCPU-hours.", "Its runs, timed or not, include those on the perfect crystal, but not any shared ones behind its element's energy."]}}